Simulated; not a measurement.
{"formula": "Sr3CuIrO6", "space_group": "C2/c", "property": "band gap", "method": {"name": "HSE06, without phonons or spin–orbit coupling", "program": "The DFT code (and the DFT code for the ground state's spin–orbit coupling)", "known_error": "In our tests on 44 magnetic insulators of 3d metals, HSE06 missed the measured gap, mostly an edge of absorption, by 0.7 eV on average, and was usually too wide."}, "notes": ["HSE06 with spin–orbit coupling isn't set up here for magnets.", "Spin–orbit coupling, which is left out, may change this gap.", "An atomic sphere holds only a third to three quarters of a 4d or 5d ion's spin.", "Coordinates of k are in the reciprocal axes of the conventional cell.", "The remaining notes are on the crystal's structure and ground state.", "The ground state's two gaps alone don't show whether spin–orbit coupling has inverted the bands.", "The magnetic orders were compared without spin–orbit coupling, which is strong on Ir, and can change which is lowest.", "r²SCAN can choose the wrong magnetic order, or give one to a crystal that really has none."], "caution": "Some of these results are doubtful; see the notes after them.", "values": {"band_gap_eV": 1.62, "gap_type": "direct", "valence_top_at": "zone-boundary point k = (0, 1, 0)", "conduction_bottom_at": "zone-boundary point k = (0, 1, 0)", "least_direct_gap_eV": 1.62, "band_gap_with_spin_orbit_eV": null, "sizes_of_the_largest_moments_within_atomic_spheres_μB": {"Cu": 0.7, "Ir": 0.51, "O": 0.1}}, "structure": {"cell": {"a": 9.298, "b": 9.752, "c": 6.696, "beta": 91.3}, "sites": [["Sr", "4e", 0, 0.1034, 0.25], ["Sr", "8f", 0.1858, 0.4239, 0.3762], ["Cu", "4e", 0, 0.6874, 0.25], ["Ir", "4c", 0.25, 0.25, 0], ["O", "8f", 0.057, 0.3412, 0.0351], ["O", "8f", 0.1463, 0.0758, 0.9297], ["O", "8f", 0.2111, 0.3179, 0.7159]], "relaxed_in": "r²SCAN", "starting_structure": "a measured one from the Crystallography Open Database"}, "ground_state": {"method": "r²SCAN", "program": "The DFT code, and the DFT code for spin–orbit coupling, in r²SCAN's locally collinear form", "energy_above_hull_meV_per_atom": 0, "band_gap_eV": 0.34, "band_gap_with_spin_orbit_eV": 0.37, "magnetic_order": "antiferromagnetic"}, "notes_on_the_results": {"notes": ["HSE06 can hold up moments and open a false gap in a compound of a 4d or 5d metal that is really a metal, as many ruthenates and molybdates are.", "The remaining notes are on the crystal's structure and ground state.", "The two runs' gaps are 0.37 eV with the coupling and 0.36 eV without it. The gap with the coupling is given as it stands, so its difference from the ground state's own gap includes the change of PAW data. With the coupling, single spins ended up to 23° from their starting order and axis, so its changes include that.", "With spin–orbit coupling, Ir's spin density can point many ways within each atom, and r²SCAN has no unique form for that. The run with it takes the locally collinear form, which follows the spin's direction at each point. The gap and Ir's spin can depend strongly on that choice, and on the code. The projected form, which is the DFT code's default and takes only the spin along one axis, tends to give narrower gaps, and the multicollinear form wider ones. None is known to be the most accurate."]}, "run_times": {"this_property": ["HSE06 single point with band energies (22 atoms, 3×3×3 k-mesh, bands at 1 k-point, spin-polarised): 6.1 min on 16 vCPUs (Intel Xeon)."]}}